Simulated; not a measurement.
{"formula": "Ag4RhF7", "space_group": "F-43m", "property": "band gap under pressure", "method": {"name": "r²SCAN, from cells of slightly less and more volume with the shape and atoms relaxed, at 0 K", "program": "dft", "known_error": "In our tests of r²SCAN on nine mostly stiff crystals without moments, the gap's dE/d ln V was on average 1.0 eV from the measured one and its dE/dP 7 meV per GPa, though a soft crystal's error per GPa can be many times that."}, "notes": ["The remaining notes are on the crystal's structure and ground state.", "r²SCAN puts Cu's and Ag's filled d levels too high, so such a compound's gap is typically 1 to 2 eV too narrow, and can close."], "caution": "Some of these results are doubtful; see the notes after them.", "values": {"gap_slope_with_pressure_meV_per_GPa": 14.0, "gap_slope_with_log_volume_eV": -0.93, "least_direct_gap_slope_with_log_volume_eV": -0.93, "hydrostatic_bulk_modulus_GPa": 66.4}, "structure": {"cell": {"a": 9.595}, "sites": [["Ag", "16e", 0.3894, 0.3894, 0.3894], ["Rh", "4a", 0, 0, 0], ["F", "4c", 0.25, 0.25, 0.25], ["F", "24f", 0.2072, 0, 0]], "relaxed_in": "r²SCAN", "starting_structure": "a calculated one, made by putting other elements into a structure from the Materials Project or the Crystallography Open Database and relaxing it with the learned potential PET-OMat"}, "ground_state": {"method": "r²SCAN", "program": "dft", "energy_above_hull_meV_per_atom": 108, "band_gap_eV": 0.7, "magnetic_order": "none"}, "notes_on_the_results": {"notes": ["With 2% less and more volume (steps of 0.02 in ln V), and the shape and atoms relaxed, the pressure changes by +1.40 and −1.25 GPa, which is a bulk modulus of 66.4 GPa.", "The r²SCAN gap changes by +18 meV when squeezed and by −19 meV when stretched, so dE/d ln V is −0.93 eV and dE/dP is 14.0 meV per GPa.", "The gap stays direct, so the least direct gap has nearly the same slope.", "A slope of under 1 eV in the volume is within the method's error, so even its sign is unsure."]}, "run_times": {"this_property": ["r²SCAN relaxation in a fixed cell, 3 runs (12 atoms, 6×6×6 k-mesh): from 15 s (1 step) to 31 s (4 steps) on 4 vCPUs (AMD EPYC), summing to 74 s.", "r²SCAN single point with band energies, 3 runs (12 atoms, 5×5×5 k-mesh, bands at 22 k-points): 12 to 13 s each on 4 vCPUs (AMD EPYC), summing to 38 s.", "Together these used 7.5 vCPU-minutes."]}}